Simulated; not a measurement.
{"formula": "BaYMg6", "space_group": "P-6m2", "property": "Bader charges", "method": {"name": "r²SCAN, with Bader's analysis of the density", "program": "our DFT code", "known_error": "In our tests on over 100 crystals, our DFT code's and VASP's mean charges of an element differed by 0.01 e in the median, and by about 0.3 e at most, in perchlorates, where our DFT code's match a calculation with all the electrons."}, "notes": ["Sites are numbered by element in the order of the structure's list, and are given only where an element's atoms differ by 0.05 e or more.", "A Bader charge is not an oxidation state: in a salt it's usually smaller, and in an alloy it also counts how the atoms share the space.", "Our own script averages the atoms' charges, and gives any maximum of the density on a bond between two like atoms of a non-metal or metalloid to those atoms.", "Electrons between the atoms, as in an electride, count as an atom's unless the density has a maximum there."], "structure": {"cell": {"a": 7.019, "c": 5.305}, "sites": [["Ba", "1a", 0, 0, 0], ["Y", "1d", "1/3", "2/3", 0.5], ["Mg", "3j", 0.5032, 0.4968, 0], ["Mg", "3k", 0.8177, 0.1823, 0.5]], "relaxed_in": "r²SCAN", "starting_structure": "a calculated one from the Alexandria database"}, "values": {"mean_charges_e": {"Ba": 0.76, "Y": 1.09, "Mg": -0.31}, "charges_of_unlike_sites_e": {"Mg1": -0.35, "Mg2": -0.26}, "mean_basin_volumes_Å3": {"Ba": 31.0, "Y": 24.7, "Mg": 28.4}}, "ground_state": {"method": "r²SCAN", "program": "our DFT code", "energy_above_hull_meV_per_atom": 108, "magnetic_order": "none"}, "run_times": {"this_property": ["Our DFT code, r²SCAN single point with Bader charges (8 atoms, 490 k-points): 30 s on 4 vCPUs (Intel Xeon)."]}}